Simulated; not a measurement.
{"property": "binding of a point defect to a dislocation", "host": "GaAs", "host_structure": "zinc-blende", "dislocation": "Lomer edge dislocation", "burgers_vector": "1/2⟨110⟩, 4.01 Å long", "line": "⟨110⟩", "glide_plane": "{001}", "core": "As core", "form": "5/7 ring (rings as seen along the line)", "defect": "B in place of Ga", "series": ["Substitutes for Ga, and its vacancy, at the Lomer edge dislocation (As core) in GaAs, by defect", "B in place of Ga at the dislocations of GaAs, by dislocation"], "definition": "The defect's energy in the perfect crystal less that at its best place found at the core, each over the same cell without it, so that a positive value means attraction. The defect is defined by the atoms added and removed, and may take any shape. The main value has the Fermi level 47% of the way up each method's own gap, which is about as near to the middle as the clean cores stay neutral in HSE06, and on each side the charge that HSE06 makes stable there, among those found. The cores' own bands keep their filling.", "cell": "A periodic cell of 560 atoms, 16.0 Å long along the line, has two straight dislocations of opposite sign. Each lies 20 Å from the nearest other, and the cell was strained to cancel its mean stress, except along the line. The two cores are chemically unlike, and can carry opposite charges, which shifts each one's electrostatic potential. One dislocation takes the defect.", "method": "Plane-wave PAW DFT in our DFT code, at 0 K, with no vibrations or spin–orbit coupling. Every run has a cutoff of 330 eV (the middle of its fade, and below the program's default for many elements), with our DFT code's larger frozen core for As, and Gaussian smearing of 0.01 eV. r²SCAN relaxed the structures, at its own lattice. The values in HSE06 and a dielectric-dependent r²SCAN hybrid (8.6% exact exchange, which is 1/ε∞ in r²SCAN) are single points on those. Each supercell's energy follows our DFT code's search for lower electronic states, magnetic ones included. The reference is a perfect supercell of 576 atoms with the same length along the line. Forces are under 0.02 eV/Å, at the k-point (¼, ¼, ¼). Charged cells have Kumagai and Oba's correction, with r²SCAN's static permittivity (a mean of 13.7), and the two cells are aligned by the potential at the atoms farthest from the cores. A charge counts only where our own test finds its carriers bound to the defect, and not spread through the cell or along a core. A carrier that only a hybrid's own relaxation would trap is missed.", "search": "At the core the learned potential PET-MAD made 56 relaxations, from unlike sites and from random leaps. At each charge of the main search another learned potential relaxed 35 starts. DFT relaxed 19 structures: the lowest of those and some sites picked for their strain or bonding, and at other charges its own lowest and some with a bond opened. The perfect crystal was searched likewise, with 3 in DFT.", "known_errors": "This kind of calculation missed its small check against measurements. In Si, r²SCAN binds neutral O 44% and neutral B 90% more strongly than measured, and neutral Au 53% more weakly, though measurements average over sites. A weaker check of sites, mostly against images of nitride alloys, passed with 9 of 10: in eight cases in GaN, AlN and diamond (four from one experiment) r²SCAN puts the solute on the observed side of the core, as its size alone would, and in GaN it picks the dislocation that gathers more Al, but not the one that gathers more Mg. Binding energies in other hosts, and the charge levels, are unchecked. In 15 repeats, a cell with 1.8 times the atoms changed r²SCAN's binding by 0.025 eV (3%) on average, and by up to 0.08 eV (20%) for a charged dopant in GaAs. In 5, a longer line changed it by 0.016 eV (1%) on average. In 29 random cases, two searches from different seeds, one twice as wide and neither with exchanges of atoms, gave main values within 0.05 eV in 25. For a vacancy and an interstitial in SiC they differed by 0.6 and 0.7 eV (19 and 66%). In 6 cases the energy at some charge differed by over 0.1 eV, so the other charges and the levels are less sure. On 67 bindings in 14 semiconductors, r²SCAN in VASP differed by 0.024 eV (2%) on average, and at most by 0.18 eV (43%), for Cu in InP. That leaves out five in which VASP ended in another spin state, and those in which it gave no value. In 58 tests of r²SCAN, PBEsol and RPBE on small cells, these settings gave forces within 0.5% of those at 600 eV with the default cores.", "doubts": ["Some of these results are doubtful; see the notes after them."], "charge": {"at_the_core": 0, "in_the_perfect_crystal": 0}, "binding_energy_eV": {"r²SCAN": 0.97, "HSE06": 1.02, "dielectric-dependent r²SCAN hybrid": 1.0}, "agreement": "All find attraction. They span 0.05 eV, or 5% of their mean size.", "by_charge": {"+2": {"r²SCAN at the core": "leaves holes in a band", "r²SCAN in the perfect crystal": "leaves holes in a band"}, "0": {"r²SCAN at the core": "4 As at 2.09–2.11 Å, 0.0 μB", "r²SCAN in the perfect crystal": "4 As at 2.17 Å, 0.0 μB", "binding_eV": {"r²SCAN": 0.97, "HSE06": 1.02}}, "−1": {"r²SCAN at the core": "3 As at 2.04–2.07 Å, 1.0 μB, but not stable while the clean core is neutral, so the core itself may hold these carriers", "r²SCAN in the perfect crystal": "not calculated"}, "−2": {"r²SCAN at the core": "3 As at 1.97–2.05 Å, 0.0 μB, but not stable while the clean core is neutral, so the core itself may hold these carriers", "r²SCAN in the perfect crystal": "leaves electrons in a band"}}, "charge_levels": {"about": "Transitions between the charges that count, in eV above the perfect crystal's valence edge, so with no shallow, hydrogen-like ones. HSE06 has only the charges that r²SCAN makes stable in or near its gap, at the core or in the crystal. The core's are given only within the window in which the clean core stays neutral, as judged by the clean array's bands and by opening a bond to trap two carriers.", "r²SCAN": {"crystal's_gap": 0.96, "in_the_perfect_crystal": "none found", "window": [0.24, 0.37], "at_the_core": "none found", "binding_eV_with_the_Fermi_level_at_the_window's_ends": [0.97, 0.97]}, "HSE06": {"crystal's_gap": 1.36, "in_the_perfect_crystal": "none found", "window": [0.28, 0.69], "at_the_core": "none found", "binding_eV_with_the_Fermi_level_at_the_window's_ends": [1.02, 1.02]}}, "by_place": {"about": "r²SCAN's binding at each unlike place that it relaxed, with the charge 0 there and in the perfect crystal. ", "columns": ["x from the core's middle (Å)", "y", "the clean site's volume (% over the crystal's)", "nearest atoms", "binding (eV)"], "rows": [[0.0, 5.6, -8.6, "4 As at 2.09–2.11 Å", 0.97], [-1.6, 2.8, -6.4, "4 As at 2.05–2.17 Å", 0.81], [9.8, 8.0, 0.0, "4 As at 2.13–2.19 Å", 0.02, "between the dislocations"], [-5.3, 2.4, 0.1, "4 As at 2.07–2.23 Å", -0.01], [2.6, -0.5, 7.7, "4 As at 2.12–2.42 Å", -0.48], [0.6, -3.6, 18.9, "3 As at 2.10–2.16 Å", -1.09]]}, "structures_in_r²SCAN": {"about": "Of the main states. Atoms are given in Å from the guest, with z along the line, and at the core y normal to {001}. The crystal's nearest neighbours are 2.45 Å apart. A Löwdin charge depends on its basis, and suits only a comparison of the two places.", "clean_core": {"period_ang": 4.01, "in_8.02_ang_of_line": {"rings_of_3_4_5_or_7_atoms": {"5": 4, "7": 4}, "atoms_without_their_four_usual_neighbours": {"As bonded to 1 As and 3 Ga": 4}}, "shortest_and_longest_bonds_ang": {"Ga–As": [2.36, 2.66], "As–As": [2.49, 2.49]}, "least_and_greatest_bond_angle_deg": [93, 127]}, "at_the_core": {"ang_from_the_core's_middle": 5.6, "side": "the extra half-plane's (compressed)", "clean_site's_Voronoi_volume_percent_over_the_crystal's": -8.6, "clean_site's_neighbours": {"As": 4}, "electron's_potential_energy_at_the_clean_site_over_the_far_atoms'_eV": -0.01, "nearest_atoms": "4 As at 2.09–2.11 Å", "ang_off_its_site": 0.04, "host_atoms_that_moved_over_0.3_bonds": 0, "Lowdin_charge_e": -0.42, "moment_added_to_the_cell_muB": 0.0, "atoms": ["B 0.00 0.00 0.00", "As 1.76 1.14 0.00", "As -1.76 1.14 0.00", "As 0.00 -1.14 -1.77", "As 0.00 -1.14 1.77", "Ga 3.75 -0.23 0.00", "Ga -3.75 -0.23 0.00", "Ga -1.96 2.57 -1.96", "Ga 1.96 2.57 1.96", "Ga 1.96 2.57 -1.96", "Ga -1.96 2.57 1.96", "Ga 1.71 -2.80 1.95", "Ga 1.71 -2.80 -1.95", "Ga -1.71 -2.80 -1.95", "Ga -1.71 -2.80 1.95", "Ga 0.00 0.03 -3.91", "Ga 0.00 0.03 3.91", "As 1.24 -4.21 0.00", "As -1.24 -4.21 0.00"]}, "in_the_perfect_crystal": {"nearest_atoms": "4 As at 2.17 Å", "ang_off_its_site": 0.0, "host_atoms_that_moved_over_0.3_bonds": 0, "Lowdin_charge_e": -0.37, "moment_added_to_the_cell_muB": 0.0, "relaxation_volume_from_the_cell's_pressure_ang3": -21.4, "atoms": ["B 0.00 0.00 0.00", "As 0.00 2.17 0.00", "As -2.04 -0.72 0.00", "As 1.02 -0.72 1.78", "As 1.02 -0.72 -1.78", "Ga -1.13 3.19 1.97", "Ga -1.13 3.19 -1.97", "Ga -3.39 0.00 1.97", "Ga -3.39 0.00 -1.97", "Ga 2.27 3.19 0.00", "Ga -2.25 -3.21 0.00", "Ga 1.13 -3.21 1.95", "Ga 1.13 -3.21 -1.95", "Ga 3.40 0.01 1.95", "Ga 3.40 0.01 -1.95", "Ga -0.01 0.00 3.93", "Ga -0.01 0.00 -3.93"]}}, "notes_on_the_results": {"doubts": ["In r²SCAN the clean cell would itself take up charge at that Fermi level, so the neutral line isn't the true reference there.", "So whatever happens over about 5 Å from a core may owe more to the cell than to a lone dislocation."]}, "run_times": ["r²SCAN relaxation of the host alone in the dipole's cell, with a search for lower electronic states, in our DFT code (560 atoms): 49 s on one H200.", "a search of a defect's sites and shapes, with the learned potential PET-MAD, 2 runs (560 to 576 atoms): 163 to 253 s each on 16 vCPUs (AMD EPYC, Intel Xeon).", "r²SCAN relaxation of the defect in the dipole's cell, with a search for lower electronic states, in our DFT code, 19 runs (560 atoms): 45 to 191 s each on one H100.", "relaxations with a learned potential, and not DFT, 7 runs (560 to 576 atoms): 3 to 8 s each on one shared H100.", "HSE06 single point of the defect in the dipole's cell, with a search for lower electronic states, in our DFT code (560 atoms): 91 s on one H100.", "HSE06 single point of the host alone in the dipole's cell, with a search for lower electronic states, in our DFT code (560 atoms): 83 s on one H200.", "r²SCAN relaxation of carriers that the clean core traps, in the dipole's cell, with a search for lower electronic states, in our DFT code (560 atoms): 52 s on one H100.", "r²SCAN relaxation of carriers that the clean core traps, in the dipole's cell, with a search for lower electronic states, in our DFT code (560 atoms): 59 s on one H200.", "dielectric-dependent r²SCAN hybrid single point of the defect in the dipole's cell, with a search for lower electronic states, in our DFT code (560 atoms): 120 s on one H100.", "dielectric-dependent r²SCAN hybrid single point of the host alone in the dipole's cell, with a search for lower electronic states, in our DFT code (560 atoms): 116 s on one H200.", "r²SCAN relaxation of the host alone in the perfect supercell, with a search for lower electronic states, in our DFT code (576 atoms): 41 s on one H100.", "r²SCAN relaxation of the defect in the perfect supercell, with a search for lower electronic states, in our DFT code, 3 runs (576 atoms): 44 to 61 s each on one H100.", "HSE06 single point of the defect in the perfect supercell, with a search for lower electronic states, in our DFT code (576 atoms): 99 s on one H100.", "HSE06 single point of the host alone in the perfect supercell, with a search for lower electronic states, in our DFT code (576 atoms): 87 s on one H200.", "dielectric-dependent r²SCAN hybrid single point of the defect in the perfect supercell, with a search for lower electronic states, in our DFT code (576 atoms): 127 s on one H100.", "dielectric-dependent r²SCAN hybrid single point of the host alone in the perfect supercell, with a search for lower electronic states, in our DFT code (576 atoms): 114 s on one H200."]}